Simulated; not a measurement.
{"formula": "RbIn5S8", "space_group": "C2/m", "property": "point defect", "of": {"defect": "Rb vacancy"}, "method": {"name": "r²SCAN supercell at one k-point, searched from several starting structures in PBEsol, corrected for its size, and set against HSE06's band edges", "program": "VASP 6.6.1, with our DFT code for the band edges and the permittivity, and pydefect 0.10.1 for the correction", "known_error": "This sort of defect wasn't checked systematically, but donors' levels deeper than 0.1 eV were 0.4 eV from measured ones on average, and anion vacancies' 0.6 eV, and localised holes were up to 0.8 eV too deep; formation energies were 0.5 eV off for Schottky and Frenkel pairs, nearly all in halides, and a like calculation of neutral oxygen vacancies was 0.8 eV off."}, "notes": ["Charges from +1 to −1 were calculated, in a supercell of 56 atoms whose images lie 11.2 Å apart. There, at one mean-value k-point, away from Γ, VASP relaxed five defect structures with PBEsol, and then, with r²SCAN, the best at each charge that the defect held. A relaxation stops, often at its first step in the second functional, once it is predicted to gain under 4 meV more in the first or 8 meV in the second, and that gain is counted. One that runs out of steps may have up to 50 meV left. The size correction (after Kumagai and Oba) uses a static permittivity of 16 to 29 by axis.", "The remaining notes are on the crystal's structure and ground state.", "The gap in r²SCAN is typically 20 to 30% too narrow, by our tests."], "caution": "Some of these results are doubtful; see the notes after them.", "structure": {"cell": {"a": 19.122, "b": 3.883, "c": 9.346, "beta": 103.11}, "sites": [["Rb", "2a", 0, 0, 0], ["In", "2d", 0, 0.5, 0.5], ["In", "4i", 0.1484, 0, 0.4224], ["In", "4i", 0.2111, 0, 0.8389], ["S", "4i", 0.0837, 0, 0.6313], ["S", "4i", 0.2634, 0, 0.3469], ["S", "4i", 0.3345, 0, 0.0209], ["S", "4i", 0.4264, 0, 0.705]], "relaxed_in": "r²SCAN", "starting_structure": "a calculated one from the Materials Project"}, "values": {"host_band_gap_eV": 2.33, "stable_charges": [0, -1], "further_charges_may_be_stable": true, "transition_levels": [{"charges": "0/-1", "above_valence_band_eV": 0.49, "below_conduction_band_eV": 1.85, "kind": "hole localised at the defect"}], "formation_energy_with_fermi_level_at_valence_band_top_eV": {"0": 1.05, "-1": 1.53}, "formation_energy_with_fermi_level_in_mid_gap_eV": 0.36, "growth_for_these_energies": {"favours_the_defect": "most", "chemical_potentials_from_elements_at_0_K_eV": {"Rb": -2.87}, "in_equilibrium_with": ["elemental S", "solid In₂S₃ from the Materials Project"]}, "opposite_growth": {"chemical_potentials_from_elements_at_0_K_eV": {"Rb": -2.39}, "in_equilibrium_with": ["solid RbIn₃S₅ from the Materials Project", "solid RbIn₇S₉ from OQMD"], "adds_to_formation_energy_eV": 0.48}, "unpaired_electrons": {"0": 1, "-1": 0}, "capture_of_a_carrier": {"charge_before": 0, "captures": "electron", "zero_phonon_line_eV": 1.85, "relaxation_energy_eV": 0.87, "mean_phonon_energy_meV": 23, "huang_rhys_factor": 37.2, "classical_barrier_to_nonradiative_capture_eV": 0.28, "emission_peak_if_radiative_eV": 0.98, "emission_width_at_300_K_eV": 0.51}}, "ground_state": {"method": "r²SCAN", "program": "our DFT code", "energy_above_hull_meV_per_atom": 0, "magnetic_order": "none"}, "notes_on_the_results": {"notes": ["Aligned by the mean electrostatic potential, HSE06's valence-band top lies 0.36 eV below r²SCAN's, and its conduction-band bottom 0.05 eV above r²SCAN's, whose gap is 1.93 eV with the supercell's settings. Unless it is said below, a deep level stays put while those edges move, so its depth changes by that edge's shift.", "At the level (0/−1) the hole is localised on a pair of S that were 3.70 Å apart. Its energy is taken from the orbital that it empties, in the distorted cell with that orbital filled, since r²SCAN would spread it out, and moves with the valence-band top from r²SCAN to HSE06. It isn't known whether the defect can turn positive, since no starting structure put a second hole into the first one's distortion.", "At a charge of −1, its 10 nearest S (at first 3.40 to 4.12 Å away) move by under 0.05 Å on average, and its 2 nearest Rb (at first 3.88 Å away) move about 0.3 Å inwards. At a charge of 0 the defect has the localised hole. It is shared by two S, which close from 3.70 to 3.27 Å and hold 43% of its orbital each.", "At a charge of 0 the defect can capture an electron from the conduction-band bottom, which frees 1.85 eV. The atoms then move, by 6.6 amu^½ Å in mass-weighted distance, and give 0.87 eV to phonons, so the emission peaks at 0.98 eV. Of that relaxation, 0.22 eV is the correction for the cell's size, mostly for the ions' polarisation beyond it. The motion and its forces are only those within the cell. By the forces that set off that motion, the phonons' mean energy is 23 meV, and so the Huang–Rhys factor is 37. That makes the band 0.33 eV wide at half its height in the cold, and 0.51 eV at 300 K. The two states' parabolas cross 0.28 eV up, which is the classical barrier to capture without light. Any error in HSE06's gap passes into these energies. Stiff modes rule the phonons' mean energy, so the Huang–Rhys factor is a lower bound. In our tests in GaN, this method's emission peaks were 0.15 to 0.9 eV too low.", "With the Fermi level at the valence-band top, In on Rb's site and a distant vacancy of In together cost 3.8 eV less, so there this vacancy may turn into such a pair. By this method a hole also traps itself in the perfect crystal, by 0.22 eV, so no more than the rest of its depth binds it to the defect.", "With the Fermi level less than 0.80 eV below the conduction-band bottom its energy is below zero, so it would form until it had pushed the Fermi level back."]}, "run_times": {"this_property": ["Our DFT code, r²SCAN single point (14 atoms, 24 k-points): 11 s on 4 vCPUs (Intel Xeon).", "Our DFT code, HSE06 single point with band energies (14 atoms, 36 k-points, bands at 3 k-points): 2.3 min on 16 vCPUs (Intel Xeon).", "Our DFT code, r²SCAN single point with band energies (14 atoms, 60 k-points, bands at 4 k-points): 16 s on 4 vCPUs (Intel Xeon).", "Our DFT code, r²SCAN DFPT Γ-point phonons, permittivity and Born charges with their ground state (14 atoms, 60 k-points, further k-points of its own for the field's response): 54 s on 16 vCPUs (AMD EPYC).", "Our DFT code, r²SCAN DFPT Γ-point phonons with their ground state (14 atoms, 192 k-points): 65 s on 16 vCPUs (AMD EPYC).", "pydefect, finite-size charge corrections, 13 runs: 2 to 3 s each on 4 vCPUs, summing to 27 s.", "Its runs, timed or not, include those on the perfect crystal, and any on an element, but not those behind its hull of competing phases."]}}